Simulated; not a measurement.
{"formula": "FeCO3", "space_group": "C2/c", "property": "magnetic ground state among collinear orders", "method": {"name": "r²SCAN+U (U = 2.5 eV on Fe)", "program": "dft", "known_error": "On oxides and halides with a U in our tests, it told rightly whether a magnet has a net moment or is an antiferromagnet in 158 of 184, missed measured ordered moments by 0.3 μB on average, and gave an order to 10 of 11 that really have none."}, "notes": ["The moments are spins alone, and a site's is that within a sphere whose radius is about 0.4 of its atom's shortest bond.", "A label such as O1 counts that element's sites, in the structure's order.", "In our tests on oxides, the gap in r²SCAN with a U missed measured ones by 0.5 eV on average, and was about as often too wide as too narrow.", "With a U, an order of the d orbitals can distort a crystal far more than it really does."], "caution": "Some of these results are doubtful; see the notes after them.", "values": {"magnetic_order": "antiferromagnetic", "kind_of_order_is_decided_in_this_method": true, "net_moment_μB_per_formula_unit": 0.0, "site_moments_μB": {"Fe": [3.49, -3.49], "O1": [0.04, -0.04]}, "list_of_orders": [{"order": "spins opposed in all of the Fe–Fe pairs at 3.71 Å, all at 3.74 Å and none at 4.68 Å", "energy_meV_per_magnetic_atom": -6.2}, {"order": "spins opposed in all of the Fe–Fe pairs at 3.71 Å, half at 3.74 Å and half at 4.68 Å", "energy_meV_per_magnetic_atom": -4.9}, {"order": "the ground state's order (spins opposed in none of the Fe–Fe pairs at 3.71 Å, all at 3.74 Å and all at 4.68 Å)", "energy_meV_per_magnetic_atom": -4.7}, {"order": "spins opposed in none of the Fe–Fe pairs at 3.71 Å, half at 3.74 Å and half at 4.68 Å", "energy_meV_per_magnetic_atom": -4.4}, {"order": "parallel spins", "energy_meV_per_magnetic_atom": 0}]}, "structure": {"cell": {"a": 8.066, "b": 4.749, "c": 5.763, "beta": 117.32}, "sites": [["Fe", "4c", 0.25, 0.25, 0], ["C", "4e", 0, 0.2458, 0.25], ["O", "4e", 0, 0.9754, 0.25], ["O", "8f", 0.1369, 0.3813, 0.2464]], "relaxed_in": "r²SCAN+U (U = 2.5 eV on Fe)", "starting_structure": "a measured one from the Crystallography Open Database"}, "measured": ["The measured magnetic order is antiferromagnetic, at 4.2 K, by polarised neutron scattering, on a single crystal (Brown and Forsyth, Journal of Physics C: Solid State Physics, 1977).", "A real order can be non-collinear, or repeat over a longer distance than any of the few arrangements that are calculated."], "ground_state": {"method": "r²SCAN+U", "program": "dft", "energy_above_hull_meV_per_atom": 0}, "notes_on_the_results": {"notes": ["By their coarse meshes of k-points, the list's energies can be several meV off.", "The crystal's relaxation began in space group R-3c with 10 atoms in the primitive cell, and didn't keep that symmetry.", "Spins are opposed in 2/3 of the Fe–Fe pairs at 3.73 Å and in all at 4.68 Å. The spins form alternating (1 0 −1) layers, 2.8 Å apart.", "This is the lowest state found from nine collinear starts. The list's distances and energies, per Fe, are from rougher runs with fewer k-points, on the structure relaxed from parallel spins. With the two compared states relaxed and with the full k-points, this state lies 4.2 meV per Fe below parallel spins. The order that is lowest in the list has no final run to set against this one, so the pattern of the opposed spins is in doubt. The list leaves out further states, from −4.3 up.", "The electrons with a U may settle in several states, and this is the lowest that a search found in this cell. The orbitals with a U have less symmetry than the starting structure, and the atoms were free to follow. A run that starts from free atoms' orbitals, with high parallel spins, ends instead in a metal. Before DFT's relaxation, which may have begun from a structure that a learned potential had relaxed, that lies 158 meV per atom above the lowest state that a search of the orbitals finds."]}}